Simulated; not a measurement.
{"material": "CaSi on CdTe(110)", "family": "semiconductors under one contact", "design": {"semiconductor": "CdTe", "face": "(110)", "contact": "CaSi"}, "name": "CaSi on CdTe(110)", "semiconductor": "CdTe", "semiconductor_face": "(110)", "contact": "CaSi", "contact_structure": "CrB type", "contact_space_group": "Cmcm", "spin": "none, so any magnetic order is left out", "terminating_element": null, "segregated_element": null, "method": "Periodic cells of alternating semiconductor and contact, each with two interfaces and its own orientation of the contact, which takes the strain. The learned potential PET-MAD chose each cell's endings and arrangement. Our DFT code then relaxed all but the semiconductor's middle in r²SCAN (PAW, 480 eV). A barrier joins r²SCAN's Fermi level to the bulk's HSE06 band edges through the electrostatic potential in that middle, with spin–orbit coupling in the valence edge. It and the interface energy are means of the cell's two interfaces. The interface energy is against the bulk semiconductor and the strained contact, whose strain energy is the learned potential's, at the chemical potentials given, which are in the middle of any range that is left free, and against the pure element for any added atoms. That with no reservoir has each cell at the potentials that favour it least, of those that the two crystals allow. A relaxation has settled once its forces are under 0.12 eV/Å and the next step promises under 0.03 eV, or once they are under 0.35 eV/Å and two steps have gained under 0.03 eV.", "check_against_measurements": {"summary": "The calculated electron barriers were compared with 84 published values, for cleanly laid metals and a few silicides on 16 semiconductors, and their difference between two semiconductors under one contact was 0.42 eV off (root mean square), or 0.38 eV without two partly finished cases. Diamond, SiC, GaN and ZnO were then set aside, as their barriers had been 0.6 to 1.2 eV off in separate checks of changing the contact, and on the other eleven it was 0.30 eV off, against 0.58 eV for predicting none, with barriers that were 0.16 eV too low on average, and nearly 0.4 eV on ZnS, ZnTe and CdTe. The difference between two contacts on one III–V crystal was worse than predicting none, and so was that between two nitrides or other such compounds on Si or Ge. On Ge, counting a later comparison, six of the seven contacts that were calculated under 0.35 eV measure 0.49 to 0.60. The ordered alloys, InAs, GaSb, AlSb, AlP, BP, BAs, BeTe, CdSe, the polar faces of CdS, compound contacts on any of these but Si and Ge, hole barriers, interface energies and the effect of changing the face are unchecked.", "properties": {"electron barrier": {"bar": "missed, with an error in a change of 0.42 eV, against a bar of 0.40 and 1.50 for predicting no change, once two partly finished cases are counted", "least_change_taken_as_resolved": "0.45 eV"}}, "failed": {"a barrier's change between two contacts on one III–V crystal": "an error in a change of 0.22 eV, against a bar of 0.40 and 0.17 for predicting no change", "a barrier's change between two nitrides or other such compounds on Si or Ge": "an error in a change of 0.36 eV, against a bar of 0.40 and 0.26 for predicting no change"}}, "notes": ["every interface is clean and at 0 K; the search lets the outer 3 to 4 Å of each crystal mix, which for a reactive metal can take up most or all of the contact, as that may be only 11 Å thick", "the search is short and can miss the lowest arrangement, and the barriers have no image lowering or band bending", "the k-mesh is shifted to leave out the zone's centre, so states at a band's very edge aren't sampled; a negative barrier means that the Fermi level lies in the band, and its size is rough", "VASP supplied the band edges' small steps from the k-mesh to the true extrema, and the spin–orbit shift"], "caution": "Some of these results are doubtful; see the notes after them.", "electron_barrier_eV": -0.27, "hole_barrier_eV": 1.51, "hse06_band_gap_eV": 1.24, "interface_energy_J_per_m2": -0.87, "interface_energy_with_no_reservoir_J_per_m2": -0.14, "values_are": "means over the cells", "cells_without_a_result": 0, "barrier_standard_error_eV": 0.84, "barrier_standard_error_is": "from the difference between a cell's two interfaces", "chemical_potentials_against_the_elements_eV": {"Cd": -0.57, "Te": -0.57, "Ca": -0.61, "Si": -0.61}, "cells": [{"contact_face": "(110)", "contact_strains_percent": [3.0, -2.2], "area_angstrom2": 91.3, "formula": "Ca33Cd33Si24Te38", "electron_barrier_eV": -0.27, "hole_barrier_eV": 1.51, "interface_energy_J_per_m2": -0.87, "rough_electron_barriers_at_the_semiconductors_upper_and_lower_faces_from_the_field_in_its_middle_eV": [0.58, -1.11], "depth_of_the_deepest_atom_whose_bonding_differs_from_the_bulks_angstrom": 4.4, "k_mesh": [4, 2, 1], "largest_force_eV_per_angstrom": 0.071, "relaxation_settled": true, "thickest_mixed_layer_angstrom": 4.1, "contact_atoms": 57, "contact_atoms_over_3.6_angstrom_from_the_semiconductors": 37, "structure_from_the_learned_potential": {"lattice_angstrom": [[4.639, 6.561, 0.0], [-9.278, 6.561, 0.0], [-4.806, -0.502, 42.912]], "species": ["Si", "Si", "Si", "Si", "Si", "Si", "Si", "Si", "Ca", "Ca", "Ca", "Ca", "Ca", "Te", "Ca", "Cd", "Ca", "Te", "Te", "Te", "Ca", "Te", "Cd", "Te", "Cd", "Cd", "Te", "Te", "Te", "Te", "Cd", "Cd", "Cd", "Te", "Te", "Te", "Cd", "Cd", "Cd", "Te", "Te", "Te", "Cd", "Cd", "Cd", "Te", "Te", "Te", "Cd", "Cd", "Cd", "Te", "Te", "Te", "Cd", "Cd", "Cd", "Te", "Te", "Te", "Cd", "Cd", "Cd", "Te", "Te", "Te", "Cd", "Cd", "Cd", "Cd", "Te", "Te", "Cd", "Cd", "Cd", "Te", "Cd", "Te", "Te", "Ca", "Ca", "Cd", "Te", "Ca", "Cd", "Te", "Te", "Te", "Ca", "Te", "Ca", "Cd", "Ca", "Ca", "Ca", "Ca", "Si", "Si", "Si", "Si", "Si", "Si", "Si", "Si", "Ca", "Ca", "Ca", "Ca", "Ca", "Ca", "Ca", "Ca", "Si", "Si", "Si", "Si", "Si", "Si", "Si", "Si", "Ca", "Ca", "Ca", "Ca", "Ca", "Ca", "Ca", "Ca"], "cartesian_positions_angstrom": [[-2.641, 7.646, -16.449], [-0.442, 1.034, -16.394], [-5.031, 4.294, -16.367], [1.909, 4.314, -16.371], [-5.122, 11.758, -16.0], [-2.79, 5.242, -15.741], [-7.495, 8.457, -15.672], [-0.503, 8.511, -15.546], [-5.083, 6.9, -15.032], [-0.482, 3.524, -14.646], [-2.834, 10.337, -14.592], [1.988, 6.66, -14.405], [-3.038, 5.214, -12.674], [-4.018, 8.312, -12.622], [-7.203, 7.854, -12.378], [-2.088, 2.213, -12.116], [-0.831, 8.42, -12.145], [0.021, 5.4, -12.059], [4.201, 6.092, -12.062], [-5.917, 4.912, -11.66], [-4.096, 10.278, -10.266], [-6.889, 8.551, -9.357], [0.191, 6.327, -9.3], [2.069, 8.452, -9.211], [-4.868, 6.503, -9.277], [-0.134, 0.513, -9.33], [-2.307, 7.915, -9.193], [-4.729, 4.932, -6.969], [-4.531, 11.587, -7.231], [0.029, 4.876, -6.948], [-2.265, 9.714, -6.959], [-6.855, 9.939, -6.819], [-2.371, 3.397, -6.808], [-2.32, 8.201, -4.639], [-6.959, 8.201, -4.639], [-2.32, 1.64, -4.639], [-4.639, 6.561, -4.639], [-9.278, 6.561, -4.639], [0.0, 6.561, -4.639], [-4.639, 4.92, -2.32], [-4.639, 11.481, -2.32], [0.0, 4.92, -2.32], [-2.32, 9.841, -2.32], [-6.959, 9.841, -2.32], [-2.32, 3.28, -2.32], [-2.32, 8.201, 0.0], [-6.959, 8.201, 0.0], [-2.32, 1.64, 0.0], [-4.639, 6.561, 0.0], [-9.278, 6.561, 0.0], [0.0, 6.561, 0.0], [-4.639, 4.92, 2.32], [-4.639, 11.481, 2.32], [0.0, 4.92, 2.32], [-2.32, 9.841, 2.32], [-6.959, 9.841, 2.32], [-2.32, 3.28, 2.32], [-2.32, 8.201, 4.639], [-6.959, 8.201, 4.639], [-2.32, 1.64, 4.639], [-4.639, 6.561, 4.639], [-9.278, 6.561, 4.639], [0.0, 6.561, 4.639], [-4.579, 4.854, 6.874], [-4.723, 11.441, 6.849], [-0.016, 4.941, 7.077], [-2.35, 9.812, 6.96], [-7.028, 9.827, 6.935], [-2.268, 3.185, 7.023], [4.482, 6.499, 9.16], [-6.935, 7.98, 9.258], [-2.374, 1.654, 9.431], [-4.656, 6.149, 9.338], [-2.428, 9.34, 9.6], [0.44, 5.986, 9.766], [-2.216, 6.666, 10.781], [1.669, 3.694, 11.021], [-4.684, 10.953, 11.127], [-5.201, 4.203, 11.499], [-2.191, 3.561, 11.937], [-7.081, 6.533, 12.159], [1.071, 5.973, 12.787], [0.169, 1.984, 13.056], [-2.209, 8.505, 13.36], [3.793, 5.619, 13.598], [0.828, 8.632, 14.472], [-5.326, 8.129, 14.462], [-1.379, 5.33, 14.606], [-4.511, 5.14, 14.61], [-2.845, 11.199, 14.781], [1.27, 3.546, 15.469], [3.28, 6.689, 16.101], [-6.988, 6.753, 16.867], [-0.255, 6.994, 16.887], [-4.579, 9.95, 16.892], [-2.461, 3.494, 16.953], [-0.131, 1.833, 18.013], [-4.675, 5.143, 18.103], [2.178, 5.16, 18.113], [-2.403, 8.418, 18.345], [-7.112, 9.278, 18.536], [-4.781, 12.524, 18.716], [-0.17, 9.322, 18.822], [-2.471, 6.02, 18.831], [2.14, 7.642, 19.932], [-2.476, 10.939, 19.994], [-0.173, 4.373, 19.911], [-4.807, 7.652, 19.984], [3.161, 4.479, 21.051], [-1.475, 7.774, 21.17], [0.832, 1.192, 21.029], [-3.805, 4.488, 21.116], [-3.824, 9.425, 22.381], [0.843, 6.118, 22.318], [-6.138, 6.138, 22.347], [-1.485, 2.83, 22.302], [-1.57, 10.294, 22.952], [3.092, 6.985, 22.894], [-3.901, 7.014, 22.956], [0.784, 3.693, 22.822], [0.744, 8.634, 24.189], [-3.879, 11.931, 24.194], [-1.583, 5.357, 24.092], [-6.205, 8.654, 24.171], [1.716, 5.452, 25.232], [-2.908, 8.742, 25.361], [-0.555, 2.232, 25.225], [-5.184, 5.491, 25.346]]}, "structure_relaxed_in_r2scan": {"lattice_angstrom": [[4.639, 6.561, 0.0], [-9.278, 6.561, 0.0], [-4.797, -0.497, 42.928]], "species": ["Si", "Si", "Si", "Si", "Si", "Si", "Si", "Si", "Ca", "Ca", "Ca", "Ca", "Ca", "Te", "Ca", "Cd", "Ca", "Te", "Te", "Te", "Ca", "Te", "Cd", "Te", "Cd", "Cd", "Te", "Te", "Te", "Te", "Cd", "Cd", "Cd", "Te", "Te", "Te", "Cd", "Cd", "Cd", "Te", "Te", "Te", "Cd", "Cd", "Cd", "Te", "Te", "Te", "Cd", "Cd", "Cd", "Te", "Te", "Te", "Cd", "Cd", "Cd", "Te", "Te", "Te", "Cd", "Cd", "Cd", "Te", "Te", "Te", "Cd", "Cd", "Cd", "Cd", "Te", "Te", "Cd", "Cd", "Cd", "Te", "Cd", "Te", "Te", "Ca", "Ca", "Cd", "Te", "Ca", "Cd", "Te", "Te", "Te", "Ca", "Te", "Ca", "Cd", "Ca", "Ca", "Ca", "Ca", "Si", "Si", "Si", "Si", "Si", "Si", "Si", "Si", "Ca", "Ca", "Ca", "Ca", "Ca", "Ca", "Ca", "Ca", "Si", "Si", "Si", "Si", "Si", "Si", "Si", "Si", "Ca", "Ca", "Ca", "Ca", "Ca", "Ca", "Ca", "Ca"], "cartesian_positions_angstrom": [[-2.658, 7.651, -16.46], [-0.434, 1.037, -16.401], [-5.047, 4.292, -16.378], [1.914, 4.298, -16.372], [-5.126, 11.765, -15.983], [-2.804, 5.242, -15.762], [-7.509, 8.456, -15.65], [-0.516, 8.514, -15.536], [-5.113, 6.901, -15.027], [-0.501, 3.557, -14.684], [-2.871, 10.329, -14.596], [1.962, 6.677, -14.438], [-3.056, 5.189, -12.734], [-4.029, 8.294, -12.607], [-7.238, 7.884, -12.425], [-2.045, 2.182, -12.111], [-0.843, 8.415, -12.21], [0.004, 5.38, -12.039], [4.208, 6.065, -12.054], [-5.925, 4.918, -11.643], [-4.093, 10.264, -10.266], [-6.905, 8.559, -9.372], [0.161, 6.348, -9.31], [2.064, 8.463, -9.215], [-4.878, 6.531, -9.325], [-0.152, 0.497, -9.354], [-2.314, 7.926, -9.168], [-4.734, 4.956, -6.969], [-4.543, 11.595, -7.202], [0.028, 4.88, -6.932], [-2.282, 9.738, -6.966], [-6.86, 9.934, -6.85], [-2.387, 3.397, -6.828], [-2.32, 8.201, -4.639], [-6.959, 8.201, -4.639], [-2.32, 1.64, -4.639], [-4.639, 6.561, -4.639], [-9.278, 6.561, -4.639], [0.0, 6.561, -4.639], [-4.639, 4.92, -2.32], [-4.639, 11.481, -2.32], [0.0, 4.92, -2.32], [-2.32, 9.841, -2.32], [-6.959, 9.841, -2.32], [-2.32, 3.28, -2.32], [-2.32, 8.201, 0.0], [-6.959, 8.201, 0.0], [-2.32, 1.64, 0.0], [-4.639, 6.561, 0.0], [-9.278, 6.561, 0.0], [0.0, 6.561, 0.0], [-4.639, 4.92, 2.32], [-4.639, 11.481, 2.32], [0.0, 4.92, 2.32], [-2.32, 9.841, 2.32], [-6.959, 9.841, 2.32], [-2.32, 3.28, 2.32], [-2.32, 8.201, 4.639], [-6.959, 8.201, 4.639], [-2.32, 1.64, 4.639], [-4.639, 6.561, 4.639], [-9.278, 6.561, 4.639], [0.0, 6.561, 4.639], [-4.576, 4.856, 6.854], [-4.7, 11.431, 6.813], [-0.022, 4.934, 7.035], [-2.33, 9.745, 7.046], [-7.017, 9.84, 6.958], [-2.281, 3.19, 7.046], [4.493, 6.471, 9.139], [-6.916, 7.944, 9.219], [-2.363, 1.633, 9.419], [-4.634, 6.121, 9.342], [-2.46, 9.332, 9.656], [0.433, 5.953, 9.752], [-2.215, 6.666, 10.812], [1.608, 3.687, 10.961], [-4.699, 10.926, 11.089], [-5.194, 4.208, 11.513], [-2.19, 3.582, 11.939], [-7.09, 6.526, 12.137], [1.071, 6.015, 12.814], [0.167, 1.998, 13.029], [-2.238, 8.53, 13.388], [3.742, 5.622, 13.558], [0.775, 8.673, 14.499], [-5.335, 8.142, 14.506], [-1.396, 5.348, 14.618], [-4.534, 5.158, 14.671], [-2.905, 11.25, 14.789], [1.297, 3.57, 15.418], [3.222, 6.781, 16.073], [-6.967, 6.749, 16.916], [-0.212, 6.969, 16.898], [-4.56, 9.954, 16.936], [-2.417, 3.466, 16.939], [-0.104, 1.834, 18.033], [-4.667, 5.135, 18.116], [2.202, 5.16, 18.115], [-2.393, 8.416, 18.366], [-7.108, 9.294, 18.588], [-4.785, 12.543, 18.78], [-0.167, 9.324, 18.826], [-2.475, 6.023, 18.832], [2.138, 7.652, 19.927], [-2.469, 10.945, 20.001], [-0.173, 4.377, 19.889], [-4.803, 7.654, 19.992], [3.193, 4.465, 21.075], [-1.448, 7.758, 21.189], [0.862, 1.175, 21.056], [-3.778, 4.478, 21.138], [-3.797, 9.412, 22.385], [0.856, 6.11, 22.312], [-6.119, 6.131, 22.358], [-1.472, 2.829, 22.302], [-1.542, 10.28, 22.965], [3.094, 6.988, 22.921], [-3.877, 7.003, 22.966], [0.782, 3.698, 22.858], [0.747, 8.64, 24.187], [-3.876, 11.936, 24.187], [-1.582, 5.361, 24.107], [-6.205, 8.654, 24.166], [1.738, 5.446, 25.263], [-2.898, 8.733, 25.378], [-0.542, 2.223, 25.252], [-5.17, 5.494, 25.366]]}}], "notes_on_the_results": {"notes": ["in cell 1 the two interfaces together are rich in the semiconductor's anions, as the search could choose among a face's endings and add atoms; a real contact with fewer to draw on could have another barrier", "at electron barriers under 0.12 eV the Fermi level is inside r²SCAN's own conduction band, whose electrons may hold the barrier up", "in its cell the two crystals have mixed, so the interface isn't abrupt: the barrier there is that of the mixed layer found, and not of the contact's own crystal and face, and the interface energy includes the heat of that reaction, as far as this thin cell and short search let it go", "the search could add or remove atoms at the chemical potentials given, as if from a reservoir, and the interface energy includes what that gained; had the two crystals been their only source, with pure elements left over, the same cells would give −0.14 J/m², or less if those elements reacted in turn", "the calculated gap is 0.2 to 0.4 eV narrower than the measured one"]}, "run_times": ["structure search with the learned potential PET-MAD, 2 runs (92 to 128 atoms): 425 to 516 s each on 16 vCPUs (AMD EPYC, Intel Xeon).", "r²SCAN relaxation in our DFT code (128 atoms): 221 s on 16 vCPUs (AMD EPYC).", "r²SCAN single point in our DFT code (128 atoms): 720 s on 16 vCPUs (AMD EPYC)."]}